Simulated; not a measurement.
{"title": "First ligand exchange, on α-cristobalite SiO₂(101) with 4.9 single silanols per nm²: GeMe₄ binds at O–H and loses Me as CH₄", "sort": "first ligand exchange", "process": "Steps of this sort occur in a precursor's half-cycle of atomic layer deposition. These molecules and this surface are one of many combinations that were calculated for comparison, and need not be a working process.", "equation": "O–H* + GeMe₄ → O–GeMe₃* + CH₄", "notation": "A star marks what is bound to the surface. Me is methyl.", "surface": "α-cristobalite SiO₂(101) with 4.9 single silanols per nm²", "molecules": ["GeMe₄, tetramethylgermane", "CH₄, methane"], "series": [{"series": "on several surfaces: GeMe₄ binds at X–H and loses Me as CH₄", "what_changes": "the surface", "here": "α-cristobalite SiO₂(101) with 4.9 single silanols per nm²"}, {"series": "on α-cristobalite SiO₂(101) with 4.9 single silanols per nm²: MMe₄ binds at O–H and loses Me as CH₄", "what_changes": "the central atom M", "here": "Ge"}, {"series": "on α-cristobalite SiO₂(101) with 4.9 single silanols per nm²: GeL₄ binds at O–H and loses L as HL", "what_changes": "the ligand L", "here": "Me"}], "method": {"slab": "The slab was cut from the bulk crystal, with two sheets of tetrahedra. Its lowest layers are held at the bulk's places, and their cut bonds are capped with H. Its top was annealed with the learned potential PET-MAD-S 1.6, and r²SCAN+rVV10 then chose among several forms. The cell has r²SCAN+rVV10's own lattice constants. For this record DFT relaxed all but the 40 held atoms of the slab's 112 (Si₃₂H₁₆O₆₄), in a periodic cell of 12.86 by 12.86 Å at 99° (1.63 nm²) that is 27.5 Å high. Any DFT that went into making the slab beforehand, as for its lattice constants, was done in our DFT code, another plane-wave PAW code.", "dft": "Plane-wave PAW DFT in VASP 6.6.1, with a cutoff of 500 eV, the Γ point alone, Gaussian smearing of 0.01 eV and a dipole correction. Each gas is one molecule in a box, at the same cutoff. The PAW datasets are VASP's C_GW_new, Ge_d, H_GW, O_GW_new and Si, whose projectors are applied in real space on slabs. Structures were converged on r²SCAN+rVV10's own forces, to 0.03 eV/Å unless a doubt says otherwise, by our optimiser, in which a learned potential only chooses the next point. Each energy is then a single point from a fresh start, with its total moment held at a whole number. Where a closed shell on a slab had orbitals that polarise easily, or a narrow gap, a start with opposed moments was tried too, and a triplet if that won, if the gap was narrow or, in r²SCAN+rVV10, if one atom had filled and empty levels close together. A molecule with a small gap was tried at other total moments. Other methods began from r²SCAN+rVV10's moments, and on a slab kept an open shell's total. The lowest state is given, and that search can miss a lower one. The values in HSE06-D3(BJ), rev-vdW-DF2 and RPBE are such single points on r²SCAN+rVV10's structures, and not those methods' own minima or saddles. RPBE has no dispersion term, so can put a state that dispersion binds, as it does a large adsorbed molecule, far too high. Short launches in RPBE start each run, seed its spins, and print the charges of r²SCAN+rVV10's orbitals, which they then hold still. Their energies and forces, of which VASP can warn, aren't used.", "search": "Paths were searched with the potential PET-MAD (PET-MAD-S 1.6, learned from r²SCAN without spin), with D3(BJ) added. From 8 choices of reacting atoms it relaxed 217 poses with the bonds half made, tried to climb from 32 of them to saddles, and drove the bonds from 20 other starts, and found 42 paths, repeats included. The choices were of these sorts: at an OH bonded to one Si, with that group's own hydrogen; at an OH bonded to one Si, whose proton is passed on by an OH bonded to one Si. A second learned potential made 187 further searches for saddles and relaxed 200 poses of the adsorbed gas. 8 of the lowest paths were then tried in DFT. The record gives one that runs downhill from the gas if there is one, and otherwise the lowest, preferring those without side reactions. Each saddle has a negative curvature in DFT, and was followed down on both sides. A lower path, or another reaction altogether, may exist. Any barrier between the gas and the path's start wasn't searched for in DFT.", "clusters": "A value “on a cluster” is the slab's in HSE06-D3(BJ), plus the named method's less HSE06-D3(BJ)'s on C4H16GeOSi, which is cut from each structure around the reacting atoms, with H on its 3 cut bonds. A gas is its own cluster. Those runs are PySCF's, all-electron and scalar-relativistic (X2C), with density fitting and no counterpoise correction. The functionals are in x2c-TZVPPall with added diffuse functions, and the VV10 and rVV10 terms are evaluated on densities that were converged without them. CCSD(T) is on restricted Hartree–Fock orbitals in x2c-TZVPPall, with a frozen core, and without the empty natural orbitals that MP2 and HSE06 hardly fill. MP2 adds those orbitals and the step to x2c-QZVPPall with diffuse functions, without extrapolating. Whatever the cluster leaves out, such as most of a molecule's binding by dispersion, stays the hybrid's. As a test of the cut, the change from r²SCAN+rVV10 to HSE06-D3(BJ) in the barrier differs by 0.00 eV between cluster and slab, or 0% of that value. In six other cases, ωB97M-V's values on a cluster lay a mean 0.07 eV (6%) from its values on the whole slab in our DFT code, mostly binding more, and 0.19 eV (25%) for one adsorption.", "zero_point_terms": "They are harmonic, from the vibrations of 20 atoms at and around the reacting bonds, with all the others held. Each is for r²SCAN+rVV10's own states, and needn't suit a method whose value is between others. DFT's are from central differences of 0.03 Å, which soften the turning of an X–H, so that a free H₂'s or HF's reads up to about 200i cm⁻¹. "}, "known_errors": ["This sort of step missed our check against measurements. Against 4 measured apparent activation energies, of silanes with silica's OH and of water with Al–CH₃, with zero-point terms added, r²SCAN+rVV10 was off by 0.27 eV on average (31% of their mean size), and too low in 2. On the same structures the error was 0.26 eV (30%) in HSE06-D3(BJ), 0.28 eV (33%) in rev-vdW-DF2, 0.48 eV (56%) in RPBE. Of 5 differences over 0.3 eV between those cases, r²SCAN+rVV10 had the right sign in 3, and was off by 0.45 eV (55%) on average. One reference was measured in supercritical CO₂, and one is our slope through two measured rates. No barrier of a metal precursor, or on a nitride, was checked. As a rough test of energies, one molecule's ligand exchanges in r²SCAN+rVV10 released this share of a whole cycle's measured heat, which includes the film's condensation: 72% for Al₂O₃. These checks, and any counts of repeated searches, are from calculations in our DFT code, another code. On our DFT code's structures for 81 cases, VASP's barriers and energies differed from that code's by a mean 0.016 eV in r²SCAN+rVV10 (1.4% of their mean size), by 0.009 eV or less in HSE06-D3(BJ) and RPBE (under 1%), and by 0.031 eV in rev-vdW-DF2 (3%). In the 38 quickest of 64 cases that were repeated whole, r²SCAN+rVV10's values differed by a median 0.013 eV (1%). But three of those searches ended with another path or site, and had values up to fourfold, or 1.5 eV, apart.", "In 97 random steps of this kind, searched with one potential, a second search with twice the tries found a path more than 0.1 eV lower, or one with no barrier, in 16, where barriers averaged 0.9 eV. Three slower ones hadn't ended, and neither search can find a mechanism that wasn't among its routes.", "In our DFT code, a finer k-mesh moved barriers and reaction energies by under 0.01 eV on average (under 1%), and by 0.17 eV at most.", "Energies are electronic ones, extrapolated to no smearing, with no zero-point, thermal or entropy terms and no spin–orbit coupling. They hold for this slab and coverage, and the slab's size wasn't varied for this case."], "reacting_bonds": {"site_and_mechanism": "at an OH bonded to one Si, with that group's own hydrogen", "bonds_to_form": ["H102–C118", "Ge113–O98"], "bonds_to_break": ["O98–H102", "Ge113–C118"]}, "outcome": "One saddle was found on the path.", "values": [{"quantity": "barrier", "definition": "The energy of the saddle less that of the adsorbed complex. The path itself starts 0.06 eV above the latter, and no barrier between those two was calculated.", "eV": {"r²SCAN+rVV10": 1.58, "CCSD(T) on a cluster": 1.87, "HSE06-D3(BJ)": 1.72, "rev-vdW-DF2": 1.48, "RPBE": 1.81, "ωB97M-V on a cluster": 1.73}, "agreement": "The slab's 3 methods with dispersion span 0.24 eV, or 15% of r²SCAN+rVV10's value.", "zero_point_term_to_add_eV": {"r²SCAN+rVV10": -0.02}}, {"quantity": "saddle's energy from the gas", "definition": "The energy of the saddle less that of the reactants apart. It's negative where the saddle lies below the gas's level.", "eV": {"r²SCAN+rVV10": 1.13, "CCSD(T) on a cluster": 1.36, "HSE06-D3(BJ)": 1.21, "rev-vdW-DF2": 1.09, "RPBE": 2.05, "ωB97M-V on a cluster": 1.22}, "agreement": "The slab's 3 methods with dispersion agree on the sign, and span 0.12 eV, or 11% of r²SCAN+rVV10's value. RPBE, without dispersion, has the same sign as r²SCAN+rVV10.", "zero_point_term_to_add_eV": {"r²SCAN+rVV10": -0.01}}, {"quantity": "reverse barrier", "definition": "The energy of the saddle less that of the path's end.", "eV": {"r²SCAN+rVV10": 2.47, "CCSD(T) on a cluster": 2.74, "HSE06-D3(BJ)": 2.56, "rev-vdW-DF2": 2.32, "RPBE": 2.48, "ωB97M-V on a cluster": 2.6}, "agreement": "The slab's 3 methods with dispersion span 0.24 eV, or 10% of r²SCAN+rVV10's value.", "zero_point_term_to_add_eV": {"r²SCAN+rVV10": -0.02}}, {"quantity": "largest rise", "definition": "Each method's own largest rise from one state to a later one, between the reactants and the products, among the states that it calculated. In r²SCAN+rVV10 it's from the adsorbed complex to the saddle.", "eV": {"r²SCAN+rVV10": 1.58, "CCSD(T) on a cluster": 1.87, "HSE06-D3(BJ)": 1.72, "rev-vdW-DF2": 1.48, "RPBE": 2.05, "ωB97M-V on a cluster": 1.73}, "agreement": "The slab's 3 methods with dispersion span 0.24 eV, or 15% of r²SCAN+rVV10's value.", "zero_point_term_to_add_eV": {"r²SCAN+rVV10": -0.02}}, {"quantity": "adsorption energy", "definition": "The energy of the adsorbed complex less that of the reactants apart. It's negative where the gas binds, before it reacts. Only places near the reacting sites were searched.", "eV": {"r²SCAN+rVV10": -0.45, "CCSD(T) on a cluster": -0.51, "HSE06-D3(BJ)": -0.51, "rev-vdW-DF2": -0.39, "RPBE": 0.24, "ωB97M-V on a cluster": -0.51}, "agreement": "The slab's 3 methods with dispersion agree on the sign, and span 0.12 eV, or 27% of r²SCAN+rVV10's value. RPBE, without dispersion, has the opposite sign to r²SCAN+rVV10.", "zero_point_term_to_add_eV": {"r²SCAN+rVV10": 0.01}}, {"quantity": "reaction energy", "definition": "The energy of the products apart less that of the reactants apart. It's negative where the step releases energy. The surface after was relaxed from this path's end, and may not be in its lowest form.", "eV": {"r²SCAN+rVV10": -1.16, "CCSD(T) on a cluster": -1.22, "HSE06-D3(BJ)": -1.17, "rev-vdW-DF2": -1.09, "RPBE": -0.57, "ωB97M-V on a cluster": -1.22}, "agreement": "The slab's 3 methods with dispersion agree on the sign, and span 0.08 eV, or 7% of r²SCAN+rVV10's value. RPBE, without dispersion, has the same sign as r²SCAN+rVV10.", "zero_point_term_to_add_eV": {"r²SCAN+rVV10": -0.01}}, {"quantity": "reaction energy before anything leaves", "definition": "The energy of the path's end less that of the reactants apart.", "eV": {"r²SCAN+rVV10": -1.33, "CCSD(T) on a cluster": -1.38, "HSE06-D3(BJ)": -1.35, "rev-vdW-DF2": -1.23, "RPBE": -0.43, "ωB97M-V on a cluster": -1.38}, "agreement": "The slab's 3 methods with dispersion agree on the sign, and span 0.12 eV, or 9% of r²SCAN+rVV10's value. RPBE, without dispersion, has the same sign as r²SCAN+rVV10.", "zero_point_term_to_add_eV": {"r²SCAN+rVV10": 0.01}}, {"quantity": "desorption energy of what leaves", "definition": "The energy of the products apart less that of the path's end. It includes the surface's relaxation afterwards, and no barrier to it was searched for.", "eV": {"r²SCAN+rVV10": 0.17, "CCSD(T) on a cluster": 0.17, "HSE06-D3(BJ)": 0.17, "rev-vdW-DF2": 0.14, "RPBE": -0.14, "ωB97M-V on a cluster": 0.16}, "agreement": "The slab's 3 methods with dispersion agree on the sign, and span 0.03 eV, or 18% of r²SCAN+rVV10's value. RPBE, without dispersion, has the opposite sign to r²SCAN+rVV10.", "zero_point_term_to_add_eV": {"r²SCAN+rVV10": -0.02}}], "rate_constants": {"about": "log₁₀ of rates in s⁻¹ over one saddle at one site, by harmonic transition-state theory. Each takes its method's energies, and r²SCAN+rVV10's quantum vibrations of the atoms that the zero-point terms cover, with those under 50 cm⁻¹ raised to that. The spread is that of the methods with dispersion. It isn't the whole error, since tunnelling, other paths, anharmonic motion and the other atoms' entropy are left out. None is given where a barrier is too low for the theory, or from a molecule that the method binds by under 3kT. They haven't been checked against measurements, and aren't rates of growth or etching.", "tables": [{"of": "From the gas over the saddle. It's for a free site and an ideal gas at 1 Torr, and holds while adsorbed molecules mostly desorb again. None is given where they would mostly fill the site.", "rates": [{"celsius": 100, "log10_per_second": {"r²SCAN+rVV10": -14.7, "CCSD(T) on a cluster": -17.8, "HSE06-D3(BJ)": -15.7, "rev-vdW-DF2": -14.1, "RPBE": -27.0, "ωB97M-V on a cluster": -15.9}, "spread_in_decades": 3.7}, {"celsius": 200, "log10_per_second": {"r²SCAN+rVV10": -11.3, "CCSD(T) on a cluster": -13.8, "HSE06-D3(BJ)": -12.2, "rev-vdW-DF2": -10.9, "RPBE": -21.1, "ωB97M-V on a cluster": -12.3}, "spread_in_decades": 2.9}, {"celsius": 300, "log10_per_second": {"r²SCAN+rVV10": -9.1, "CCSD(T) on a cluster": -11.1, "HSE06-D3(BJ)": -9.8, "rev-vdW-DF2": -8.7, "RPBE": -17.2, "ωB97M-V on a cluster": -9.9}, "spread_in_decades": 2.4}, {"celsius": 400, "log10_per_second": {"r²SCAN+rVV10": -7.6, "CCSD(T) on a cluster": -9.3, "HSE06-D3(BJ)": -8.2, "rev-vdW-DF2": -7.2, "RPBE": -14.4, "ωB97M-V on a cluster": -8.2}, "spread_in_decades": 2.1}]}, {"of": "From the adsorbed complex over the saddle. The molecule can desorb instead, so this doesn't rank gases by how readily they react.", "rates": [{"celsius": 100, "log10_per_second": {"r²SCAN+rVV10": -9.3, "CCSD(T) on a cluster": -13.2, "HSE06-D3(BJ)": -11.2, "rev-vdW-DF2": -7.9, "RPBE": null, "ωB97M-V on a cluster": -11.3}, "spread_in_decades": 5.3}, {"celsius": 200, "log10_per_second": {"r²SCAN+rVV10": -4.9, "CCSD(T) on a cluster": -7.9, "HSE06-D3(BJ)": -6.4, "rev-vdW-DF2": -3.8, "RPBE": null, "ωB97M-V on a cluster": -6.5}, "spread_in_decades": 4.1}, {"celsius": 300, "log10_per_second": {"r²SCAN+rVV10": -2.0, "CCSD(T) on a cluster": -4.5, "HSE06-D3(BJ)": -3.2, "rev-vdW-DF2": -1.1, "RPBE": null, "ωB97M-V on a cluster": -3.3}, "spread_in_decades": 3.4}, {"celsius": 400, "log10_per_second": {"r²SCAN+rVV10": 0.0, "CCSD(T) on a cluster": -2.2, "HSE06-D3(BJ)": -1.0, "rev-vdW-DF2": 0.7, "RPBE": null, "ωB97M-V on a cluster": -1.1}, "spread_in_decades": 2.9}]}, {"of": "Backwards from the path's end over the saddle. The molecule can desorb instead, so this doesn't rank gases by how readily they react.", "rates": [{"celsius": 100, "log10_per_second": {"r²SCAN+rVV10": -22.1, "CCSD(T) on a cluster": -25.9, "HSE06-D3(BJ)": -23.4, "rev-vdW-DF2": -20.2, "RPBE": null, "ωB97M-V on a cluster": -24.0}, "spread_in_decades": 5.7}, {"celsius": 200, "log10_per_second": {"r²SCAN+rVV10": -15.3, "CCSD(T) on a cluster": -18.2, "HSE06-D3(BJ)": -16.3, "rev-vdW-DF2": null, "RPBE": null, "ωB97M-V on a cluster": -16.7}}, {"celsius": 300, "log10_per_second": {"r²SCAN+rVV10": -10.8, "CCSD(T) on a cluster": null, "HSE06-D3(BJ)": -11.6, "rev-vdW-DF2": null, "RPBE": null, "ωB97M-V on a cluster": null}}]}]}, "notes": ["A separate search over sites and conformers found no product of this equation alone that lies more than 0.05 eV below this path's.", "HSE06-D3(BJ)'s exact exchange is on VASP's coarser grid (PRECFOCK = Fast). "], "states": {"about": "All of these are r²SCAN+rVV10's, unless a key names another method. An atom's number is its place in the cell, and a bonded neighbour is any atom within about 1.3 times the sum of the covalent radii, which at a saddle can be a mere contact. Energies count from the surface before the step, with any arriving gas far away. An imaginary wavenumber is from DFT's curvature along a direction that the optimiser's model gave, so its size is roughly a lower limit. Stiff vibrations are the harmonic ones above 1300 cm⁻¹, of the atoms around the reacting bonds alone. A slab's gap and edges are those of the whole thin slab at its k-points, surface states and underside included, so they aren't the material's own. Where a molecule has no bound empty level, its LUMO is a state of its box. The dipole is the whole cell's, and is positive where its positive end is on top. Bader's charges are from VASP's smooth valence density, in basins that critic2 found, and in tests lay up to 0.23 e from those of our DFT code (about 6% of Si's, and 10% of H's). ", "in_order": [{"state": "the surface before the step", "is": "a minimum", "lengths_Å": {"O98–H102": 0.97}, "stiff_vibrations_per_cm": [3706], "bonded_neighbours_Å": {"O98": "H102 0.97, Si74 1.63", "H102": "O98 0.97"}, "bader_charges_e": {"O98": -1.5, "H102": 0.7}, "gap_eV": {"r²SCAN+rVV10": 6.71, "HSE06-D3(BJ)": 7.75}, "band_edges_from_the_vacuum_eV": {"r²SCAN+rVV10": {"highest_filled": -8.31, "lowest_empty": -1.6}, "HSE06-D3(BJ)": {"highest_filled": -9.2, "lowest_empty": -1.45}}, "dipole_e_Å": -0.1}, {"state": "the arriving gas", "is": "a molecule of GeC₄H₁₂", "lengths_Å": {"Ge113–C118": 1.95}, "bonded_neighbours_Å": {"Ge113": "C122 1.95, C118 1.95, C114 1.95, C126 1.95", "C118": "H119 1.09, H120 1.09, H121 1.09, Ge113 1.95"}, "bader_charges_e": {"Ge113": 1.55, "C118": -0.35}, "homo_lumo_gap_eV": {"r²SCAN+rVV10": 6.79, "HSE06-D3(BJ)": 7.06}}, {"state": "the adsorbed complex", "is": "a minimum off the path, the lowest that was found with the gas whole, which may lie at another site", "energy_eV": -0.45, "lengths_Å": {"Ge113–C118": 1.97, "C118–H103": 2.39, "H120–H103": 2.25}, "bonded_neighbours_Å": {"H103": "O99 0.97", "Ge113": "C114 1.95, C122 1.95, C126 1.95, C118 1.97", "C118": "H121 1.09, H119 1.09, H120 1.09, Ge113 1.97", "H120": "C118 1.09"}, "bader_charges_e": {"H103": 0.69, "Ge113": 1.54, "C118": -0.41, "H120": -0.01, "sum over the atoms from the gas": 0.03}, "gap_eV": {"r²SCAN+rVV10": 5.6, "HSE06-D3(BJ)": 6.35}, "dipole_e_Å": 0.01}, {"state": "the path's start", "is": "a minimum", "energy_eV": -0.4, "lengths_Å": {"H102–C118": 2.21, "Ge113–O98": 3.7, "O98–H102": 0.96, "Ge113–C118": 1.97}}, {"state": "the saddle", "is": "a saddle", "energy_eV": 1.13, "lengths_Å": {"H102–C118": 1.16, "Ge113–O98": 2.69, "O98–H102": 1.67, "Ge113–C118": 2.4}, "angles_deg": {"O98–H102–C118": 168, "Ge113–C118–H102": 55, "H102–O98–Ge113": 47, "C118–Ge113–O98": 67}, "bonded_neighbours_Å": {"O98": "Si74 1.58", "H102": "C118 1.16", "Ge113": "C122 1.92, C114 1.92, C126 1.95, C118 2.40", "C118": "H121 1.09, H119 1.09, H120 1.10, H102 1.16, Ge113 2.40"}, "bader_charges_e": {"O98": -1.53, "H102": 0.21, "Ge113": 1.59, "C118": -0.23}, "gap_eV": {"r²SCAN+rVV10": 4.66, "HSE06-D3(BJ)": 5.76}, "dipole_e_Å": 0.86}, {"state": "the path's end", "is": "a minimum", "energy_eV": -1.33, "lengths_Å": {"H102–C118": 1.09, "Ge113–O98": 1.82, "O98–H102": 3.15, "Ge113–C118": 4.53}, "bonded_neighbours_Å": {"O98": "Si74 1.60, Ge113 1.82", "H102": "C118 1.09", "Ge113": "O98 1.82, C126 1.94, C122 1.94, C114 1.94", "C118": "H119 1.09, H121 1.09, H120 1.09, H102 1.09"}, "bader_charges_e": {"O98": -1.49, "H102": -0.01, "Ge113": 1.75, "C118": -0.01}, "gap_eV": {"r²SCAN+rVV10": 5.93, "HSE06-D3(BJ)": 6.74}, "dipole_e_Å": 0.27}, {"state": "the surface after the step", "is": "a minimum", "lengths_Å": {"Ge113–O98": 1.83}, "bonded_neighbours_Å": {"O98": "Si74 1.61, Ge113 1.83", "Ge113": "O98 1.83, C126 1.94, C122 1.94, C114 1.94"}, "bader_charges_e": {"O98": -1.49, "Ge113": 1.74}, "gap_eV": {"r²SCAN+rVV10": 5.99, "HSE06-D3(BJ)": 6.8}, "band_edges_from_the_vacuum_eV": {"r²SCAN+rVV10": {"highest_filled": -7.25, "lowest_empty": -1.25}, "HSE06-D3(BJ)": {"highest_filled": -7.91, "lowest_empty": -1.11}}, "dipole_e_Å": 0.23}, {"state": "the leaving gas", "is": "a molecule of CH₄", "lengths_Å": {"H102–C118": 1.09}, "bonded_neighbours_Å": {"H102": "C118 1.09", "C118": "H119 1.09, H120 1.09, H102 1.09, H121 1.09"}, "bader_charges_e": {"H102": 0.0, "C118": 0.0}, "homo_lumo_gap_eV": {"r²SCAN+rVV10": 9.68, "HSE06-D3(BJ)": 10.15}}]}, "structures": {"about": "Positions in Å of the reacting groups and the atoms that hold them, with the vacuum along +z. The slab is periodic in its plane, so two bonded atoms may be printed a cell apart. The minima and saddles are r²SCAN+rVV10's."}, "run_times": ["search for the step's paths with the learned potential PET-MAD and D3(BJ) (129 atoms): 6,153 s on 16 vCPUs (AMD EPYC).", "first guesses at the step's saddles with the learned potential PET-MAD and D3(BJ) (129 atoms): 342 s on 16 vCPUs (Intel Xeon).", "searches for saddles and their ends with a learned potential, and not DFT, 3 runs (129 atoms): 41 to 317 s each on one shared H100.", "relaxations with a learned potential, and not DFT, 2 runs (124 to 129 atoms): 41 to 46 s each on one shared H100.", "checks of the proposed structures with the learned potential PET-MAD and D3(BJ), 2 runs (129 atoms): 59 to 247 s each on 8 vCPUs (AMD EPYC).", "search for the lowest product with the learned potential PET-MAD and D3(BJ) (129 atoms): 440 s on 16 vCPUs (Intel Xeon).", "single points of a molecule or a capped cluster in HSE06-D3(BJ), ωB97M-V, r²SCAN+rVV10, in a triple-zeta basis, in PySCF, 7 runs (5 to 23 atoms): 11 to 188 s each on 8 vCPUs (AMD EPYC, Intel Xeon).", "CCSD(T) of a molecule or a capped cluster in a triple-zeta basis, with MP2 in a quadruple-zeta one, in PySCF, 3 runs (5 to 17 atoms): 8 to 218 s each on 8 vCPUs (AMD EPYC).", "CCSD(T) of a molecule or a capped cluster in a triple-zeta basis, with MP2 in a quadruple-zeta one, in PySCF, 4 runs (18 to 23 atoms): 225 to 786 s each on 16 vCPUs (AMD EPYC, Intel Xeon)."]}